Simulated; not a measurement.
{"formula": "RbKZn2P2", "space_group": "P-3m1", "property": "refractive index and optical absorption", "method": {"name": "r²SCAN+rVV10 by independent particles, moved to HSE06's gap, without excitons, local fields, phonons or spin–orbit coupling", "program": "dft", "known_error": "In our tests on 54 crystals with direct gaps over 1.2 eV, it missed the refractive index measured below the gap by 3% on average, while Abbe numbers were about a quarter too high, and absorption near the edge was often only half the measured."}, "notes": ["The onsets share the error of HSE06's gap. In our tests on 150 semiconductors to which it gave 1 to 4 eV, HSE06 missed the measured gap by 0.3 eV on average, and was up to about 1 eV too narrow in ionic ones.", "The remaining notes are on the crystal's structure and ground state.", "The gap in r²SCAN+rVV10 is typically 20 to 30% too narrow, by our tests."], "caution": "Some of these results are doubtful; see the notes after them.", "values": {"refractive_index_at_long_wavelengths": 2.6, "electronic_permittivity": 6.74, "refractive_index_at_589_nm": 2.96, "refractive_index_at_589_nm_by_polarisation": {"across c": 3.23, "along c": 2.31}, "birefringence_at_long_wavelengths": 0.615, "birefringence_at_589_nm": 0.925, "abbe_number": null, "onset_of_direct_absorption_at_1_per_μm_eV": 1.67, "onset_above_band_gap_eV": 0.06, "onset_of_direct_absorption_at_10_per_μm_eV": 2.6, "direct_absorption_at_589_nm_per_μm": 2.2, "efficiency_of_an_ideal_solar_cell_0.5_μm_thick_by_direct_absorption_percent": 26.2}, "structure": {"cell": {"a": 4.059, "c": 10.381}, "sites": [["Rb", "1a", 0, 0, 0], ["K", "1b", 0, 0, 0.5], ["Zn", "2d", "1/3", "2/3", 0.2593], ["P", "2d", "1/3", "2/3", 0.7413]], "relaxed_in": "r²SCAN+rVV10", "starting_structure": "a calculated one from the Open Quantum Materials Database"}, "ground_state": {"method": "r²SCAN+rVV10", "program": "dft", "energy_above_hull_meV_per_atom": 0, "magnetic_order": "none"}, "notes_on_the_results": {"notes": ["Every transition is moved up by 0.39 eV, which makes the least direct gap 1.61 eV, as in HSE06. That is also its band gap.", "The transition across r²SCAN+rVV10's least direct gap, at Γ, is allowed: its Kane energy 2|p|²/m is 3.72 eV, as a mean over polarisations (5.6 across c and 0.00 along c). That is summed over the 2 transitions within about 0.03 eV of the lowest.", "Some polarisation reaches 1 per μm at 1.65 eV, and at 2.86 eV all of them do, a spread of 1.21 eV. By axis, it is first reached at 1.65 eV across c and 2.86 eV along c.", "Up to 9 eV, the mean ε₂, smoothed by 0.1 eV, has 5 peaks, of which the lowest in energy and the most prominent are 7.3 at 3.1 eV, 11 at 4.1 eV, 10 at 4.7 eV and 6.3 at 6.9 eV.", "Light of 589 nm lies above the direct gap, so the index there is the real part of a complex one, which we haven't tested and which can change fast with the wavelength. The mean index rises by 0.5775 from 656 to 486 nm, for an Abbe number of 3.4, which doesn't count, since the crystal absorbs at or near those wavelengths.", "Sunlight (AM1.5G) offers 25.2 mA/cm² above the band gap of 1.61 eV, of which a film 500 nm thick on a mirror, with no reflection at its front, absorbs 21.7. With only the radiative loss of a perfect absorber with that gap, a film's efficiency would be 26.2%."]}, "run_times": {"this_property": ["HSE06 single point with band energies (6 atoms, 144 k-points, bands at 2 k-points): 16 s on 16 vCPUs (AMD EPYC).", "r²SCAN+rVV10 single point with independent-particle optics (6 atoms, 144 k-points, 54 bands, k·p interpolation between the k-points): 27 s on 4 vCPUs (AMD EPYC).", "r²SCAN+rVV10 single point with independent-particle optics (6 atoms, 144 k-points, 1 k-point for the optics, 10 empty bands): 16 s on 4 vCPUs (AMD EPYC).", "Together these used 7.1 vCPU-minutes."]}}